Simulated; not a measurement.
{"formula": "Li2MnCr(PO4)2", "space_group": "P2_1/m", "property": "electric field gradients and quadrupole couplings", "method": {"name": "r²SCAN+U (U = 1.7 eV on Mn and 1 eV on Cr)", "program": "dft", "known_error": "In our tests on 74 crystals, none a known magnet or with a U, 83 quadrupole couplings lay typically 10% from the measured ones, but small ones can be far off, and in four salts with nearly degenerate d orbitals Fe's Mössbauer splittings were mostly 1.6 to 3 times too large."}, "notes": ["The gradients are for atoms at rest. Vzz is the tensor's principal value of largest size. A coupling is the size of eQVzz/h, for the isotope's tabulated quadrupole moment Q (Stone, IAEA, INDC(NDS)-0833, 2021). A site's number counts its element's sites in the structure's order.", "The gradients are those of the magnetic state, whose order, uneven filling of the orbitals or slight distortion can give a site a gradient or an asymmetry that the structure's symmetry forbids. Where it makes a site's atoms differ, the largest is given. An NQR line leaves out the hyperfine field of that order, which would split it.", "The remaining notes are on the crystal's structure and ground state.", "In our tests on oxides, the gap in r²SCAN with a U missed measured ones by 0.5 eV on average, and was about as often too wide as too narrow.", "r²SCAN+U can choose the wrong magnetic order, or give one to a crystal that really has none."], "caution": "The crystal's structure or ground state is in some doubt; see the notes after the results.", "structure": {"cell": {"a": 4.721, "b": 6.2, "c": 10.245, "beta": 91.65}, "sites": [["Li", "2a", 0, 0, 0], ["Li", "2d", 0.5, 0, 0.5], ["Mn", "2e", 0.0329, 0.25, 0.2825], ["Cr", "2e", 0.4429, 0.25, 0.7848], ["P", "2e", 0.5809, 0.25, 0.089], ["P", "2e", 0.9037, 0.25, 0.5956], ["O", "2e", 0.2295, 0.25, 0.6043], ["O", "2e", 0.2581, 0.25, 0.0912], ["O", "2e", 0.6943, 0.25, 0.9485], ["O", "2e", 0.7854, 0.25, 0.4536], ["O", "4f", 0.2239, 0.5489, 0.3382], ["O", "4f", 0.2812, 0.5533, 0.8405]], "relaxed_in": "r²SCAN+U (U = 1.7 eV on Mn and 1 eV on Cr)", "starting_structure": "a calculated one from the Materials Project"}, "values": {"sites": {"Li1": {"Vzz_1e21_V_per_m2": -0.046, "asymmetry": 0.2, "isotope": "7Li", "quadrupole_coupling_size_MHz": 0.045, "highest_NQR_line_MHz": 0.023}, "Li2": {"Vzz_1e21_V_per_m2": 0.084, "asymmetry": 0.27, "isotope": "7Li", "quadrupole_coupling_size_MHz": 0.081, "highest_NQR_line_MHz": 0.041}, "Mn": {"Vzz_1e21_V_per_m2": 3.89, "asymmetry": 0.47, "Vzz_axis": "at 61° to its shortest bond (to O)", "isotope": "55Mn", "quadrupole_coupling_size_MHz": 31.0, "highest_NQR_line_MHz": 8.94}, "Cr": {"Vzz_1e21_V_per_m2": 8.37, "asymmetry": 0.18, "isotope": "53Cr", "quadrupole_coupling_size_MHz": 30.4, "highest_NQR_line_MHz": 15.3}, "P1": {"Vzz_1e21_V_per_m2": -1.3, "asymmetry": 0.2}, "P2": {"Vzz_1e21_V_per_m2": -0.8, "asymmetry": 0.67}, "O1": {"Vzz_1e21_V_per_m2": 8.38, "asymmetry": 0.54, "isotope": "17O", "quadrupole_coupling_size_MHz": 5.19, "highest_NQR_line_MHz": 1.48}, "O2": {"Vzz_1e21_V_per_m2": 8.27, "asymmetry": 0.28, "isotope": "17O", "quadrupole_coupling_size_MHz": 5.12, "highest_NQR_line_MHz": 1.51}, "O3": {"Vzz_1e21_V_per_m2": 8.43, "asymmetry": 0.44, "isotope": "17O", "quadrupole_coupling_size_MHz": 5.22, "highest_NQR_line_MHz": 1.51}, "O4": {"Vzz_1e21_V_per_m2": 8.27, "asymmetry": 0.39, "isotope": "17O", "quadrupole_coupling_size_MHz": 5.12, "highest_NQR_line_MHz": 1.49}, "O5": {"Vzz_1e21_V_per_m2": 8.49, "asymmetry": 0.25, "isotope": "17O", "quadrupole_coupling_size_MHz": 5.25, "highest_NQR_line_MHz": 1.56}, "O6": {"Vzz_1e21_V_per_m2": 8.27, "asymmetry": 0.29, "isotope": "17O", "quadrupole_coupling_size_MHz": 5.12, "highest_NQR_line_MHz": 1.51}}}, "ground_state": {"method": "r²SCAN+U", "program": "dft", "energy_above_hull_meV_per_atom": 23, "magnetic_order": "antiferromagnetic"}, "notes_on_the_results": {"notes": ["By Löwdin's projections, Mn's d orbitals hold 5.21 electrons, and dxy + dx²−y² − (dxz + dyz)/2 − dz² is +0.02, with z along the axis of Vzz. These counts move charge from anions to cations, so they compare only between sites with like neighbours, and to about 0.03 electron. A positive imbalance makes Vzz more positive, but uneven p orbitals, which aren't counted, often outweigh it.", "The remaining notes are on the crystal's structure and ground state.", "The electrons with a U may settle in several states, and this is the lowest that a search found in this cell."]}, "run_times": {"this_property": ["r²SCAN+U single point with electric field gradients (56 atoms, 70 k-points, spin-polarised): 55 s on 16 vCPUs (Intel Xeon).", "r²SCAN+U single point (56 atoms, 70 k-points, spin-polarised): 69 s on 16 vCPUs (Intel Xeon).", "Together these used 33 vCPU-minutes."]}}